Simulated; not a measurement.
{"material": "amorphous Sn₅₃In₄₇ oxide", "family": "amorphous oxide semiconductors", "design": {"base": "Sn", "second": "In", "second_percent": 47, "third": null, "third_percent": 0, "fourth": null, "fourth_percent": 0}, "nominal_atomic_percent": {"In": 17.0, "O": 63.83, "Sn": 19.17}, "method": "One cell of this glass, which learned potentials quenched from the melt and DFT then relaxed. One cell's values scatter about the glass's. Springs kept the hot anions from pairing. So fast a quench leaves more disorder than a real glass has, and the composition may really crystallise or unmix. VASP then calculated the cells in r²SCAN+rVV10 at one k-point, without spin. A cell counts as relaxed if no force is over 0.15 eV/Å. A learned potential proposes how the ions follow a strain or a field, and directions in which it slides are pinned. That can leave one cell's modulus a fifth too high. The moduli are Voigt's averages, an upper bound. Neighbours are counted within 1.32 times the cation's usual distance to its three nearest anions, and their means are over the cations. The mean bond length averages each kind of bond's median. The formation energy is from the elements' crystals and molecules, whose runs had their own cutoff and k-meshes, with no correction. The electrons' responses are plain r²SCAN's. The spectrum is of independent electrons on a finer mesh, with the empty bands raised by HSE06's shift. Tauc's line is fitted where α is 30,000 to 200,000 per cm, and no gap is given where it ends well below the cells' lowest transitions. The index is at 633 nm, from ε∞ in a finite field, with that spectrum's dispersion.", "check_against_measurements": {"summary": "Against measurements on dense films and bulk glasses of oxides and oxynitrides, this method's mean error, and its root-mean-square error in a change, were: density 1% low and 5% (45 cases); Young's modulus 18% low and 21% (29 cases); index 1% high and 3% (34 cases); dielectric constant κ 3% low and 37% (76 cases); Tauc gap 13% low and 23% (31 cases, and 1 with no value). Over amorphous materials of all sorts, they were 1% high and 2% for 50 bond lengths, and 1% high and 13% for 53 coordination numbers. No formation energy or thermal conductivity was compared.", "properties": {"density": {"bar": "met", "least_change_taken_as_resolved": "12%"}, "Young's modulus": {"bar": "missed, with an error in a change of 21% (23% among films), against a bar of 11% and 64% for predicting no change", "least_change_taken_as_resolved": "26%"}, "refractive index": {"bar": "missed, with an error in a change of 4.1% among films, against a bar of 3.5% and 19% for predicting no change", "least_change_taken_as_resolved": "7%"}, "dielectric constant κ": {"bar": "missed, with an error in a change of 37% (45% among films), against a bar of 15% and 90% for predicting no change", "least_change_taken_as_resolved": "57%"}, "mean bond length": {"bar": "missed, with an error in a change of 2.7% among films, against a bar of 2% and 22% for predicting no change", "least_change_taken_as_resolved": "4%"}, "mean coordination number": {"bar": "missed, with an error in a change of 13% (15% among films), against a bar of 10% and 69% for predicting no change", "least_change_taken_as_resolved": "17%"}}}, "atoms_in_the_cell": {"In": 18, "O": 65, "Sn": 19}, "density_g_per_cm3": 6.743, "youngs_modulus_gpa": 138.101, "mean_coordination": 5.946, "mean_bond_length_angstrom": 2.118, "formation_energy_ev_per_atom": -1.783, "bulk_modulus_gpa": 122.574, "shear_modulus_gpa": 52.621, "failures": [], "structure_from_the_learned_potential": {"cubic_cell_side_angstrom": 10.985, "positions_angstrom": {"In": [[8.673, 6.977, 4.874], [4.726, 3.363, 1.992], [6.446, 6.732, 2.604], [0.631, 10.247, 5.159], [3.251, 8.233, 3.082], [2.384, 5.74, 1.46], [0.498, 0.588, 2.062], [2.016, 2.946, 10.407], [3.609, 5.695, 8.35], [4.893, 10.617, 0.593], [9.97, 4.683, 2.542], [7.796, 2.165, 1.686], [7.524, 10.106, 3.398], [5.159, 6.703, 10.921], [0.855, 4.118, 7.509], [6.771, 5.47, 7.763], [9.451, 2.263, 8.8], [8.196, 7.685, 10.182]], "O": [[9.429, 0.911, 2.043], [3.681, 7.866, 8.016], [5.999, 5.021, 1.193], [1.349, 8.01, 5.919], [6.41, 2.836, 3.068], [2.355, 6.342, 3.542], [8.412, 0.243, 5.078], [5.538, 5.163, 9.489], [9.284, 8.074, 8.387], [3.653, 1.454, 5.175], [2.582, 10.255, 10.972], [2.138, 5.407, 6.194], [5.287, 1.681, 7.51], [8.858, 9.127, 1.944], [1.934, 10.521, 6.809], [2.804, 9.825, 4.427], [8.35, 1.412, 10.467], [10.003, 7.154, 0.264], [8.177, 5.587, 3.296], [7.716, 5.413, 5.967], [6.077, 2.601, 0.032], [8.972, 3.174, 3.708], [0.454, 4.907, 0.989], [4.465, 10.238, 7.079], [10.905, 3.606, 9.481], [7.963, 0.954, 7.813], [1.9, 2.586, 6.52], [5.838, 10.958, 4.458], [4.605, 8.706, 10.365], [0.168, 1.293, 4.659], [10.385, 0.306, 8.684], [2.541, 4.043, 8.769], [2.154, 1.37, 2.998], [5.562, 10.929, 9.637], [8.749, 3.939, 0.857], [4.864, 5.181, 6.784], [3.025, 6.424, 10.344], [6.983, 0.045, 1.512], [6.523, 7.468, 8.74], [0.437, 9.717, 3.121], [1.123, 8.908, 9.029], [6.99, 9.757, 7.118], [1.7, 7.849, 1.267], [0.516, 4.231, 4.119], [10.146, 9.424, 6.444], [4.525, 9.689, 2.4], [3.12, 3.921, 0.862], [0.437, 6.08, 8.596], [7.226, 8.15, 4.05], [10.065, 3.014, 6.9], [0.788, 1.488, 0.172], [3.437, 3.876, 3.879], [10.525, 6.875, 3.315], [7.381, 2.579, 5.764], [10.785, 10.029, 0.38], [5.638, 5.36, 4.011], [2.423, 1.244, 9.011], [8.067, 9.755, 9.876], [4.12, 7.559, 5.053], [10.283, 6.444, 6.079], [7.486, 3.405, 8.813], [6.855, 7.578, 0.754], [4.442, 1.28, 1.83], [8.45, 5.612, 9.659], [4.286, 6.851, 1.884]], "Sn": [[3.93, 5.514, 5.025], [4.014, 0.332, 3.555], [7.187, 4.114, 4.433], [10.417, 5.409, 10.281], [0.05, 7.798, 7.532], [5.496, 9.16, 8.483], [7.115, 4.341, 10.65], [1.92, 2.665, 4.518], [8.787, 10.642, 0.527], [1.023, 10.922, 9.819], [10.719, 8.34, 1.791], [8.862, 10.035, 7.951], [0.833, 6.174, 4.803], [3.238, 1.112, 7.158], [3.182, 8.88, 6.284], [6.59, 0.675, 6.171], [2.557, 8.362, 10.345], [6.521, 1.634, 9.25], [9.387, 2.026, 5.284]]}}, "structure_relaxed_by_dft": {"cubic_cell_side_angstrom": 10.971, "positions_angstrom": {"In": [[8.66, 6.987, 4.903], [4.717, 3.368, 2.003], [6.44, 6.734, 2.609], [0.617, 10.242, 5.152], [3.247, 8.227, 3.068], [2.374, 5.721, 1.466], [0.502, 0.593, 2.047], [2.025, 2.932, 10.384], [3.597, 5.692, 8.336], [4.9, 10.613, 0.592], [9.95, 4.689, 2.544], [7.787, 2.164, 1.686], [7.498, 10.088, 3.392], [5.148, 6.693, 10.907], [0.853, 4.116, 7.504], [6.763, 5.452, 7.756], [9.445, 2.255, 8.787], [8.186, 7.678, 10.17]], "O": [[9.424, 0.916, 2.034], [3.707, 7.858, 7.973], [5.999, 5.015, 1.198], [1.354, 7.994, 5.913], [6.405, 2.834, 3.068], [2.352, 6.341, 3.543], [8.403, 0.233, 5.071], [5.521, 5.152, 9.476], [9.281, 8.058, 8.383], [3.658, 1.461, 5.167], [2.572, 10.247, 0.013], [2.139, 5.405, 6.199], [5.277, 1.69, 7.505], [8.834, 9.114, 1.946], [1.928, 10.51, 6.798], [2.797, 9.82, 4.41], [8.34, 1.414, 10.445], [9.998, 7.148, 0.265], [8.171, 5.597, 3.307], [7.713, 5.405, 5.967], [6.056, 2.594, 0.024], [8.963, 3.168, 3.698], [0.446, 4.901, 1.0], [4.465, 10.238, 7.055], [10.893, 3.599, 9.47], [7.953, 0.95, 7.793], [1.889, 2.578, 6.516], [5.826, 10.947, 4.445], [4.589, 8.696, 10.349], [0.165, 1.299, 4.649], [10.375, 0.293, 8.656], [2.557, 4.019, 8.747], [2.152, 1.374, 2.989], [5.562, 10.909, 9.618], [8.744, 3.942, 0.851], [4.864, 5.166, 6.773], [3.004, 6.413, 10.327], [6.973, 0.051, 1.506], [6.519, 7.452, 8.721], [0.433, 9.712, 3.115], [1.147, 8.888, 9.015], [6.97, 9.73, 7.103], [1.691, 7.838, 1.279], [0.516, 4.231, 4.112], [10.118, 9.388, 6.417], [4.54, 9.669, 2.392], [3.111, 3.907, 0.863], [0.451, 6.074, 8.611], [7.207, 8.142, 4.072], [10.048, 3.01, 6.888], [0.779, 1.486, 0.157], [3.425, 3.875, 3.875], [10.508, 6.879, 3.326], [7.355, 2.576, 5.751], [10.766, 10.007, 0.369], [5.628, 5.343, 3.999], [2.444, 1.221, 9.007], [8.053, 9.748, 9.855], [4.129, 7.555, 5.038], [10.275, 6.417, 6.095], [7.479, 3.407, 8.791], [6.847, 7.57, 0.754], [4.443, 1.286, 1.824], [8.441, 5.601, 9.648], [4.277, 6.832, 1.881]], "Sn": [[3.927, 5.513, 5.021], [4.005, 0.335, 3.542], [7.18, 4.113, 4.431], [10.396, 5.393, 10.278], [0.063, 7.78, 7.532], [5.481, 9.139, 8.467], [7.1, 4.335, 10.638], [1.911, 2.663, 4.515], [8.775, 10.631, 0.52], [1.026, 10.904, 9.796], [10.695, 8.331, 1.798], [8.843, 10.012, 7.925], [0.83, 6.17, 4.804], [3.236, 1.111, 7.147], [3.186, 8.878, 6.259], [6.57, 0.672, 6.161], [2.547, 8.352, 10.369], [6.511, 1.638, 9.229], [9.366, 2.02, 5.279]]}}, "run_times": ["melt and quench on the learned potential PET-MAD-S 1.6, 3 runs (97 atoms): 3,631 to 4,503 s each on 16 vCPUs (AMD EPYC, Intel Xeon).", "r²SCAN+rVV10 relaxation in VASP, 6 runs (97 to 102 atoms): 365 to 2,524 s each on 16 vCPUs (AMD EPYC, Intel Xeon).", "r²SCAN response to a field in VASP, 4 runs (97 to 102 atoms): 1,375 to 3,496 s each on 16 vCPUs (AMD EPYC, Intel Xeon).", "r²SCAN+rVV10 force constants in VASP, 4 runs (97 to 102 atoms): 746 to 1,271 s each on 16 vCPUs (AMD EPYC, Intel Xeon).", "r²SCAN+rVV10 elastic constants in VASP, 6 runs (97 to 102 atoms): 1,210 to 1,534 s each on 16 vCPUs (AMD EPYC, Intel Xeon).", "HSE06 levels in VASP, 4 runs (97 to 102 atoms): 204 to 294 s each on 16 vCPUs (AMD EPYC, Intel Xeon).", "r²SCAN optical spectrum in VASP, 4 runs (97 to 102 atoms): 1,239 to 1,884 s each on 16 vCPUs (AMD EPYC, Intel Xeon).", "melt and quench on the learned potential PET-MAD-S 1.6 (with VASP's single points, to correct its pressure), 3 runs (102 atoms): 2,752 to 5,753 s each on 16 vCPUs (AMD EPYC, Intel Xeon)."]}